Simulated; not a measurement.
{"formula": "Ti6Fe5Rh", "space_group": "Cmmm", "property": "relaxed structure and formation energy", "method": {"name": "r²SCAN", "program": "dft", "known_error": "On magnetic metals in our tests, it missed measured formation enthalpies by 0.08 eV per atom and volumes by 2% on average. Its competing phases and elements may have used any of our builds. Put on one zero, their energies agreed within 0.13 meV per atom in nine of ten, but about one magnetic run in fifty ended in another state."}, "notes": ["A learned potential took the relaxation's first steps, and DFT finished it. No distortion of lower symmetry was looked for, except any that an order of spins or orbitals brings, so the crystal may be unstable against one.", "The hull is built from a list of measured and predicted phases of these elements, in the same method. Most of those were relaxed by a learned potential and then loosely by DFT, which in a few left the potential's cell as it was.", "In our tests the cohesive energies of 22 transition metals missed by 0.4 eV per atom on average, and a compound carries its elements' errors in proportion.", "The states at the Fermi level are averaged over about 0.1 eV.", "A label such as Ti1 counts that element's sites, in the structure's order.", "The formation energy is relative to ω-Ti (lower in r²SCAN than its usual form), ferromagnetic bcc Fe and fcc Rh.", "Our list of phases has no other structure of this formula, so none was compared.", "r²SCAN puts the magnetic metals Cr, Fe and Co too low in energy beside many of their compounds, so one that has been made can seem unstable, most of all where that element is among its competing phases. In our tests, the formation energies of CoSb, Co₂P, Zr₂Co, HfCo₂, FeGe, FeSi and Cr₃Si lay about 0.1 to 0.2 eV per atom above measured ones, but those of Pt's alloys with Cr or Fe (CrPt₃, FePt, FePt₃ and Fe₃Pt) lay about as far below.", "r²SCAN can give a metal moments that are too large, or that the real one lacks, and can choose the wrong order."], "structure": {"cell": {"a": 4.232, "b": 12.685, "c": 5.982}, "sites": [["Ti", "4k", 0, 0, 0.2417], ["Ti", "8n", 0, 0.3298, 0.2471], ["Fe", "2b", 0.5, 0, 0], ["Fe", "4i", 0, 0.1662, 0], ["Fe", "4j", 0, 0.1665, 0.5], ["Rh", "2c", 0.5, 0, 0.5]], "relaxed_in": "r²SCAN", "before_relaxation": {"source": "a calculated one from the Alexandria database", "space_group": "Cmmm", "cell": {"a": 4.218, "b": 12.632, "c": 5.97}, "sites": [["Ti", "4k", 0, 0, 0.2413], ["Ti", "8n", 0, 0.3297, 0.2471], ["Fe", "2b", 0.5, 0, 0], ["Fe", "4i", 0, 0.1665, 0], ["Fe", "4j", 0, 0.1672, 0.5], ["Rh", "2c", 0.5, 0, 0.5]]}}, "values": {"formation_energy_eV_per_atom": -0.33, "energy_above_hull_meV_per_atom": 10, "cohesive_energy_eV_per_atom": 5.07, "band_gap_eV": 0.0, "states_at_fermi_level_per_eV_per_atom": 0.44, "unenhanced_sommerfeld_coefficient_mJ_per_K2_per_mol_of_atoms": 1.03, "density_g_per_cm3": 6.92, "volume_Å3_per_atom": 13.38, "magnetic_order": "ferrimagnetic", "kind_of_order_is_decided_in_this_method": true, "net_moment_μB_per_formula_unit": 1.21, "dimensions_of_bonding": 3, "is_polar": false, "nearest_neighbours_Å": {"Ti–Fe": 2.55, "Ti–Rh": 2.62}, "neighbours": {"Ti1": "6 Fe (4 at 2.56 and 2 at 2.62 Å), 2 Rh at 2.62 Å and 6 Ti (1 at 2.89, 4 at 3.02 and 1 at 3.09 Å)", "Ti2": "7 Fe at 2.55 to 2.62 Å, 1 Rh at 2.64 Å and 6 Ti at 2.93 to 3.03 Å", "Fe1": "8 Ti (4 at 2.56 and 4 at 2.62 Å), 4 Fe at 2.99 Å and 2 Rh at 2.99 Å", "Fe2": "8 Ti (2 at 2.55, 2 at 2.56 and 4 at 2.58 Å) and 6 Fe (4 at 2.99 and 2 at 3.00 Å)", "Fe3": "8 Ti (2 at 2.57, 4 at 2.60 and 2 at 2.62 Å), 2 Rh at 2.99 Å and 4 Fe at 2.99 Å", "Rh": "8 Ti (4 at 2.62 and 4 at 2.64 Å) and 6 Fe at 2.99 Å"}, "lowest_mixture_of_other_formulas": [{"formula": "TiFe", "space_group": "Pm-3m", "share_of_atoms": 0.5, "formation_energy_eV_per_atom": -0.228, "structure_is_from": "the Materials Project"}, {"formula": "Ti3Fe2Rh", "space_group": "P4/mmm", "share_of_atoms": 0.5, "formation_energy_eV_per_atom": -0.451, "structure_is_from": "Alexandria"}], "energy_above_that_mixture_meV_per_atom": 10}, "notes_on_the_results": {"notes": ["The relaxed crystal is itself among the listed phases, one from Alexandria."]}, "run_times": {"relaxation_and_ground_state": ["The learned potential PET-OMat, first guess at the structure, which DFT may not use (12 atoms): 6 s on 4 vCPUs (AMD EPYC).", "r²SCAN single point (12 atoms, 72 k-points, spin-polarised): 54 s on 4 vCPUs (AMD EPYC).", "r²SCAN single point (12 atoms, 270 k-points, spin-polarised, light settings): 30 s on 16 vCPUs (AMD EPYC).", "r²SCAN relaxation, 4 runs (spin-polarised): from 22 s (12 atoms, 270 k-points, 6 steps) to 44 s (24 atoms, 150 k-points, 6 steps) on 16 vCPUs (AMD EPYC), summing to 2.3 min.", "r²SCAN single point (12 atoms, 270 k-points, light settings): 16 s on 4 vCPUs (AMD EPYC).", "r²SCAN single point, 94 runs (spin-polarised): from 8 s to 87 s (both of those: 12 atoms, 270 k-points, light settings) on 16 vCPUs (AMD EPYC), summing to 42 min.", "r²SCAN single point with band energies (12 atoms, 540 k-points, bands at 244 k-points, spin-polarised): 34 s on 16 vCPUs (AMD EPYC).", "Together these used 12 vCPU-hours."]}}